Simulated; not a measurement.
{"formula": "CdZn4Se5", "space_group": "I-4m2", "property": "point defect", "of": {"defect": "Dy on Cd's site"}, "method": {"name": "r²SCAN supercell at one k-point, searched from several starting structures in PBEsol, corrected for its size, and set against HSE06's band edges, with the 4f electrons of Dy held in the core, as many as Dy³⁺ has", "program": "VASP 6.6.1, with our DFT code for the band edges and the permittivity, and pydefect 0.10.1 for the correction", "known_error": "This sort of defect wasn't checked systematically, but donors' levels deeper than 0.1 eV were 0.4 eV from measured ones on average, and anion vacancies' 0.6 eV; any level at which the 4f shell of Dy gains or loses an electron is missing, and so is any charge that needs one; formation energies were 0.5 eV off for Schottky and Frenkel pairs, nearly all in halides, and a like calculation of neutral oxygen vacancies was 0.8 eV off."}, "notes": ["Charges from +1 to −1 were calculated, in a supercell of 90 atoms whose images lie 12.2 Å apart. There, at one mean-value k-point, away from Γ, VASP relaxed nine defect structures with PBEsol, and then, with r²SCAN, the best at each charge that the defect held. A relaxation stops, often at its first step in the second functional, once it is predicted to gain under 4 meV more in the first or 8 meV in the second, and that gain is counted. One that runs out of steps may have up to 50 meV left. The size correction (after Kumagai and Oba) uses a static permittivity of 9.6 to 9.8 by axis.", "Only the nearest neighbours are listed, so longer bonds may be left out.", "The remaining notes are on the crystal's structure and ground state.", "The gap in r²SCAN is typically 20 to 30% too narrow, by our tests."], "caution": "The crystal's structure or ground state is in some doubt; see the notes after the results.", "structure": {"cell": {"a": 4.057, "c": 28.986}, "sites": [["Cd", "2a", 0, 0, 0], ["Zn", "4e", 0, 0, 0.2019], ["Zn", "4e", 0, 0, 0.3944], ["Se", "2c", 0, 0.5, 0.25], ["Se", "4f", 0, 0.5, 0.0578], ["Se", "4f", 0, 0.5, 0.6537]], "relaxed_in": "r²SCAN", "starting_structure": "a calculated one from the Materials Project"}, "values": {"host_band_gap_eV": 2.11, "stable_charges": [1, 0], "transition_levels": [{"charges": "+1/0", "above_valence_band_eV": 2.09, "below_conduction_band_eV": 0.02, "kind": "shallow donor"}], "formation_energy_with_fermi_level_at_valence_band_top_eV": {"+1": -0.31, "0": 1.78}, "formation_energy_with_fermi_level_in_mid_gap_eV": 0.75, "growth_for_these_energies": {"favours_the_defect": "most", "chemical_potentials_from_elements_at_0_K_eV": {"Dy": -3.21, "Cd": 0.0}, "in_equilibrium_with": ["the phases into which the crystal would decompose, in its place", "elemental Cd", "solid CdSe from the Materials Project", "solid Dy₂Se₃ (structure by analogy)"]}}, "ground_state": {"method": "r²SCAN", "program": "our DFT code", "energy_above_hull_meV_per_atom": 9, "magnetic_order": "none"}, "notes_on_the_results": {"notes": ["Aligned by the mean electrostatic potential, HSE06's valence-band top lies 0.32 eV below r²SCAN's, and its conduction-band bottom 0.21 eV above r²SCAN's, whose gap is 1.59 eV with the supercell's settings. Unless it is said below, a deep level stays put while those edges move, so its depth changes by that edge's shift.", "The level (+1/0) is shallow: no deeper state of its electron was found by a search that began in PBEsol, and a hydrogen-like model with a calculated band mass of 0.13 free-electron masses binds it by roughly 0.019 eV.", "At a charge of +1, it has 4 Se at 2.69 Å, where Cd had 4 Se at 2.63 Å.", "These energies put the crystal 9 meV per atom above its competing phases of other formulas, which is within the functional's error, so it is taken as level with them, which narrows the chemical potentials' range or fixes them.", "The 4f electrons of Dy are held in the core, so any band edge, level or trapping that they would bring is left out. At a charge of −1 the extra electrons spread widely from each of the search's usual starting structures that settled in PBEsol, whose conduction band lies too low. So three distorted starting structures were relaxed again at a k-point where that band lies 0.95 eV higher. The lowest structure that kept those electrons localised gave no such state back at the usual k-point, with its atoms held. A DX centre isn't ruled out.", "With the Fermi level less than 0.31 eV above the valence-band top its energy is below zero, so it would form until it had pushed the Fermi level back.", "The remaining notes are on the crystal's structure and ground state.", "Learned potentials relaxed some other structures of this formula and put them higher, and DFT didn't calculate them, so one may still be lower."]}, "run_times": {"this_property": ["Our DFT code, r²SCAN single point (10 atoms, 49 k-points): 10 s on 4 vCPUs (AMD EPYC).", "Our DFT code, HSE06 single point with band energies (10 atoms, 49 k-points, bands at 1 k-point): 58 s on 16 vCPUs (AMD EPYC).", "Our DFT code, r²SCAN single point with band energies (10 atoms, 81 k-points, bands at 4 k-points): 14 s on 4 vCPUs (AMD EPYC).", "Our DFT code, r²SCAN DFPT Γ-point phonons, permittivity and Born charges with their ground state (10 atoms, 81 k-points, 200-point k-mesh for the density and further k-points of its own for the field's response): 99 s on 16 vCPUs (AMD EPYC).", "pydefect, finite-size charge corrections, 9 runs: 2 to 3 s each on 4 vCPUs, summing to 21 s.", "Its runs, timed or not, include those on the perfect crystal, and any on an element, but not those behind its hull of competing phases."]}}